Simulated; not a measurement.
{"formula": "Ti5GaSi2", "space_group": "I4/mcm", "property": "altermagnetism and spin splitting", "method": {"name": "r²SCAN", "program": "dft", "known_error": "Its classing of a given order agreed with a second analysis for all 137 antiferromagnets in our tests, so it is as sure as the calculated order and structure."}, "notes": ["The remaining notes are on the crystal's structure and ground state.", "r²SCAN can give a metal moments that are too large, or that the real one lacks, and can choose the wrong order."], "structure": {"cell": {"a": 6.618, "c": 11.503}, "sites": [["Ti", "4c", 0, 0, 0], ["Ti", "16l", 0.1667, 0.6667, 0.1491], ["Ga", "4a", 0, 0, 0.25], ["Si", "8h", 0.3708, 0.8708, 0]], "relaxed_in": "r²SCAN", "starting_structure": "a calculated one from the Alexandria database"}, "values": {"is_altermagnet": false, "largest_spin_moment_within_a_sphere_μB": 0.54, "best_other_order_less_best_altermagnet_meV_per_magnetic_atom": -12}, "ground_state": {"method": "r²SCAN", "program": "dft", "energy_above_hull_meV_per_atom": 43, "magnetic_order": "antiferromagnetic"}, "notes_on_the_results": {"notes": ["In the calculated order, spins are parallel out to 3.12 Å, and opposed in all of the Ti2–Ti2 pairs at 3.20 Å and in all at 3.43 Å. An element's sites are numbered as they come in the structure. The real crystal's pattern can be another.", "It isn't an altermagnet, since a translation takes one spin's atoms to the other's, which makes the two spins' bands the same at every k-point. Of the orders that were searched, the best altermagnet lies 12 meV per magnetic atom higher. That compares the best order of each sort on the structure and k-points of the search's rougher runs, and so leaves out what each gains by relaxing."]}}